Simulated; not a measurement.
{"fragment": "Ru(acac)3", "formula": "RuC15H21O6", "covered_by": "H*, 8 in the cell, or 5.0 a nm²", "abbreviations": {"acac": "acetylacetonate, C5H7O2"}, "face": "Ru(0001)", "about": "Part of a network of reactions for the thermal atomic layer deposition of Ru on itself. The slab was cut from the crystal at rev-vdW-DF2's lattice (a = 2.711, c = 4.276 Å), and is 6.4 Å thick, with its lowest 50% of atoms held. In rev-vdW-DF2's tests of this slab with Cl, CO and an adatom, a finer k-mesh than the energies' moved an energy of adsorption by up to 0.01 eV (0.5%), a wider cell (where the site was the same) by 0.01 eV (0.6%), and more held layers by 0.07 eV (3.3%), where the percentages are of those energies' mean size.", "method": "Plane-wave PAW DFT in our DFT code. rev-vdW-DF2 made the structures and vibrations, from starts that learned potentials proposed, and r²SCAN+rVV10, optB88-vdW and RPBE are single points on those structures. optB88-vdW is close kin to rev-vdW-DF2, so their agreement shows little. RPBE has no dispersion, so it binds large fragments too weakly, to the slab and to each other. A star marks what is adsorbed. Energies are electronic, with no zero-point energy unless they say so. PET-MAD ran with D3 dispersion. The slab is Ru100, with its lowest 50 atoms held, in a cell of 1.59 nm² by 27.5 Å, with a dipole correction. Its k-mesh is 2×2 shifted for structures and 3×3 shifted for energies, which are extrapolated from a Gaussian smearing of 0.2 eV. Each energy had a search for lower electronic states. rev-vdW-DF2's also tested for a magnet, and the other methods have spin only where it found one. In a bond or a structure the slab's atoms are marked (s) and the layer's (l), and z is from the slab's highest atom under the layer alone. Atoms count as bonded within 1.22 times the sum of their covalent radii plus 0.1 Å, and hollows of different stacking aren't told apart. Wavenumbers are with the slab held still, so by the reduced mass the stretch of a bond to one of its atoms is too low, by up to about half where that atom is much the lighter. The layer is held still too, so the stretch of a heavy atom's bond to one of its light atoms can be several times too low. The layer's copies are spectators, and whatever the equation names is added to them. Every structure has that same count, which stay whole on the slab but are arranged anew, and its energy is taken against the layer alone, as its own search arranged it, which needn't be the lowest way. What is added can squeeze the spectators into the rest of a small cell, which can cost more than on a wide face at this coverage. Only a metal atom that is added, bare or in a complex, may bond to spectators, and not if one of its ligands is their like. Any other bond to one counts as another species, and so as another step. Whether such a layer would form, or last at a process's temperature, isn't tested here.", "the_layer_alone_in_rev-vdW-DF2": {"copies_by_their_bonds": {"H to 3 Ru": 8}}, "known_errors": ["Against 9 binding energies of H, O and small molecules on Ru, Rh and Ir, derived from measurements, the mean absolute error was 0.33 eV (29% of the mean size) in rev-vdW-DF2, 0.49 (43%) in r²SCAN+rVV10, 0.33 (29%) in optB88-vdW and 0.29 (25%) in RPBE. In rev-vdW-DF2, all of them were too strong. RPBE's error is mostly that of NH₃ and two alkanes, which it binds too weakly or not at all. In rev-vdW-DF2, 7 differences between them of over 0.2 eV (0.61 on average) were 25% off, and 100% had the right sign. So rev-vdW-DF2 missed our pass mark (0.2 eV and 25%, with differences under 50% off and 85% right in sign). Trends between faces are barely tested. No measured case had a halogen, a precursor or a large ligand, or was on Mo or a compound.", "In all 26 whole reactions that were checked against tabulated enthalpies (of metal halides, carbonyls and RuO₄), all four methods put the way from the gaseous precursor to the film too far uphill, by a mean 1.6 to 1.9 eV a molecule (47% to 57% of the mean size). Their spread doesn't show this error, and how it's shared among the steps is unknown.", "That check is of clean faces. Among spectators only two values were checked, water's binding among O on Ru and CO's barrier to burning among O on Rh (with 0.44 of a layer, against the measured 0.5), and the mean absolute error was 0.18 eV (20% of the mean size) in rev-vdW-DF2, 0.33 (37%) in r²SCAN+rVV10, 0.18 (21%) in optB88-vdW and 0.27 (30%) in RPBE. These are too few for a pass.", "A lower arrangement may exist. A fragment that is no step's reactant has seldom had such a start.", "Of 161 random states and tops on covered faces, a search twice as long from another seed found one lower by over 0.1 eV for 29 (18%), by 1.12 eV at most, and only a higher one for 25. It found one for 1 of the 2 that had none.", "In 14 random cases with no spin in the narrower cells, VASP's r²SCAN+rVV10 gave the saddles' heights over their two ends within 0.008 eV of this program's on average (1.0% of their mean size), and 0.04 eV at worst."], "search": "The learned potential PET-MAD relaxed 56 starts, and then 32 changes to the lowest. The starts brought the free molecule down onto the layer or into a hole in it, or took its poses from the clean face, so a lower form may lie behind a barrier. Another learned potential relaxed the lowest again. DFT relaxed 5 of the proposed structures.", "reaction": "Ru(acac)3(g) → Ru(acac)3*", "its_energy_eV": {"covered": {"rev-vdW-DF2": -2.94, "r²SCAN+rVV10": -3.55, "optB88-vdW": -2.89, "RPBE": 1.36, "range": "4.91 eV, 183% of their mean size (0.66 eV without RPBE)", "signs": "differ, but only by RPBE's"}, "clean": {"rev-vdW-DF2": -3.3, "r²SCAN+rVV10": -3.88, "optB88-vdW": -3.23, "RPBE": 1.01}}, "rise_from_the_clean_face_eV": {"rev-vdW-DF2": 0.36, "r²SCAN+rVV10": 0.33, "optB88-vdW": 0.34, "RPBE": 0.35, "range": "0.03 eV, 9% of their mean size (0.03 eV without RPBE)", "signs": "agree"}, "in_rev-vdW-DF2": {"bonded": "C to 1 Ru (×5); O to 1 Ru (×3)", "bonded_on_the_clean_face": "Ru to 1 Ru; C to 1 Ru (×5); O to 1 Ru (×3)", "bonds_to_the_slab_Å": {"C6–Ru(s)": [2.29], "O7–Ru(s)": [2.05], "C8–Ru(s)": [2.2], "C10–Ru(s)": [2.27], "O15–Ru(s)": [2.13], "C34–Ru(s)": [2.16], "O35–Ru(s)": [2.04], "C36–Ru(s)": [2.23]}, "own_bonds_Å": {"C2–C6": 1.51, "Ru1–O7": 2.07, "C6–O7": 1.39, "C6–C8": 1.43, "C8–C10": 1.47, "C10–C11": 1.51, "Ru1–O15": 2.05, "C10–O15": 1.36, "C16–C20": 1.5, "Ru1–O21": 2.02, "C20–O21": 1.28, "C20–C22": 1.41, "C22–C24": 1.4, "C24–C25": 1.51, "Ru1–O29": 2.01, "C24–O29": 1.29, "C30–C34": 1.52, "Ru1–O35": 2.06, "C34–O35": 1.41, "C34–C36": 1.5, "C36–C38": 1.45, "C38–C39": 1.5, "Ru1–O43": 2.04, "C38–O43": 1.27}, "bader_charge_e": -1.05, "bader_charges_e": {"Ru1": 1.47, "C2": 0.02, "C6": 0.43, "O7": -1.02, "C8": -0.11, "C10": 0.46, "C11": 0.01, "O15": -1.01, "C16": 0.02, "C20": 0.75, "O21": -1.06, "C22": -0.05, "C24": 0.71, "C25": 0.02, "O29": -1.07, "C30": 0.03, "C34": 0.36, "O35": -0.98, "C36": -0.18, "C38": 0.78, "C39": 0.01, "O43": -1.08}, "work_function_eV": {"the_layer_alone": 5.3, "with_it": 3.86}, "wavenumbers_cm-1": "24 41 49 59 73 84 84 88 89 103 110 137 155 166 169 178 182 189 195 218 229 232 244 251 255 259 260 277 280 281 299 309 320 359 369 387 423 429 437 439 446 466 505 533 541 544 566 579 598 603 641 644 666 673 764 773 790 829 830 839 927 930 936 938 949 980 985 986 998 999 1002 1009 1014 1015 1018 1069 1071 1141 1157 1164 1180 1226 1241 1264 1299 1336 1339 1344 1346 1347 1350 1370 1387 1392 1402 1402 1409 1412 1413 1417 1419 1420 1425 1432 1446 1475 1505 1528 2694 2801 2875 2900 2922 2934 2937 2947 2949 2984 2984 2996 3001 3006 3020 3021 3022 3036 3049 3050 3111", "to_the_nearest_spectators_Å": ["H37–H(l) 2.41", "H31–H(l) 2.54", "H14–H(l) 2.73"], "structure_Å": "Ru1 0.00 0.00 2.90; C2 -2.49 3.17 2.78; H3 -2.06 3.10 3.80; H4 -3.57 3.38 2.84; H5 -1.99 4.03 2.29; C6 -2.21 1.86 2.08; O7 -0.85 1.64 1.97; C8 -3.14 0.78 2.18; H9 -4.09 1.03 2.67; C10 -2.84 -0.65 2.13; C11 -3.84 -1.56 2.82; H12 -4.88 -1.34 2.53; H13 -3.74 -1.40 3.91; H14 -3.62 -2.62 2.61; O15 -1.57 -1.13 2.20; C16 0.27 -3.31 5.61; H17 1.36 -3.32 5.77; H18 0.05 -4.07 4.85; H19 -0.23 -3.58 6.55; C20 -0.16 -1.97 5.10; O21 0.51 -1.55 4.09; C22 -1.20 -1.26 5.72; H23 -1.66 -1.72 6.60; C24 -1.64 0.01 5.36; C25 -2.67 0.74 6.19; H26 -2.24 1.67 6.57; H27 -3.02 0.13 7.03; H28 -3.53 1.01 5.56; O29 -1.24 0.68 4.33; C30 3.62 -1.35 3.08; H31 3.46 -2.43 2.97; H32 3.23 -1.04 4.07; H33 4.69 -1.14 3.03; C34 2.89 -0.58 1.99; O35 1.53 -0.97 1.92; C36 3.09 0.90 1.99; H37 4.18 1.16 2.05; C38 2.39 1.74 2.95; C39 2.98 3.06 3.37; H40 2.20 3.83 3.38; H41 3.79 3.37 2.69; H42 3.39 2.96 4.39; O43 1.35 1.37 3.57; Ru(s) -3.23 1.43 0.08; Ru(s) -0.51 1.44 -0.04; Ru(s) -1.90 -1.03 0.10; Ru(s) 3.54 -0.96 -0.04; Ru(s) 0.87 -0.95 0.00; Ru(s) 2.26 1.45 -0.01; H(l) 6.31 0.61 1.04; H(l) 3.57 -4.07 1.03; H(l) -1.93 -4.09 1.05"}, "run_times": ["a search for a fragment's layers with the learned potential PET-MAD (138 atoms): 2,236 s on 16 vCPUs (AMD EPYC).", "anneals by molecular dynamics, and relaxations with a learned potential, and not DFT (108 atoms): 97 s on one shared H100.", "relaxations with a learned potential, and not DFT, 2 runs (108 to 151 atoms): 1 to 2 s each on one shared H100.", "rev-vdW-DF2 relaxation of a slab in our DFT code, 10 runs (108 to 151 atoms): 61 to 3,989 s each on 16 vCPUs (AMD EPYC, Intel Xeon).", "rev-vdW-DF2 single point on a slab in our DFT code, with a search for lower electronic states, 4 runs (108 to 151 atoms): 52 to 1,169 s each on 16 vCPUs (AMD EPYC).", "a search for a fragment's poses with the learned potential PET-MAD (143 atoms): 813 s on 16 vCPUs (AMD EPYC).", "a search for a fragment's poses among spectators with the learned potential PET-MAD (151 atoms): 598 s on 16 vCPUs (AMD EPYC).", "r²SCAN+rVV10 single point on a slab in our DFT code, with a search for lower electronic states, 2 runs (108 to 151 atoms): 416 to 907 s each on 16 vCPUs (AMD EPYC, Intel Xeon).", "optB88-vdW single point on a slab in our DFT code, with a search for lower electronic states, 2 runs (108 to 151 atoms): 87 to 317 s each on 16 vCPUs (AMD EPYC, Intel Xeon).", "RPBE single point on a slab in our DFT code, with a search for lower electronic states, 2 runs (108 to 151 atoms): 66 to 364 s each on 16 vCPUs (AMD EPYC, Intel Xeon).", "rev-vdW-DF2 force constants of an adsorbate by finite differences in our DFT code, 8 runs (151 atoms): 1,366 to 3,215 s each on 16 vCPUs (AMD EPYC, Intel Xeon)."]}